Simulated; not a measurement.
{"formula": "CeMn2Ge4O12", "space_group": "P4/nbm", "property": "Bader charges", "method": {"name": "r²SCAN+U (U = 1 eV on Ce and 1.7 eV on Mn), with Bader's analysis of the density", "program": "our DFT code", "known_error": "In our tests on over 100 crystals, our DFT code's and VASP's mean charges of an element differed by 0.01 e in the median, and by about 0.3 e at most, in perchlorates, where our DFT code's match a calculation with all the electrons."}, "notes": ["A Bader charge is not an oxidation state: in a salt it's usually smaller, and in an alloy it also counts how the atoms share the space.", "Our own script averages the atoms' charges, and gives any maximum of the density on a bond between two like atoms of a non-metal or metalloid to those atoms.", "The remaining notes are on the crystal's structure and ground state.", "In our tests on oxides of divalent Mn or Ni, the gap in r²SCAN with a U was mostly too narrow, by up to 1.8 eV.", "r²SCAN+U can choose the wrong magnetic order, or give one to a crystal that really has none."], "structure": {"origin_choice": 2, "cell": {"a": 9.876, "c": 4.912}, "sites": [["Ce", "2a", 0.25, 0.25, 0], ["Mn", "4e", 0, 0, 0], ["Ge", "8l", 0.5245, 0.25, 0.5], ["O", "8m", 0.1303, 0.8697, 0.3279], ["O", "16n", 0.0633, 0.1658, 0.2451]], "relaxed_in": "r²SCAN+U (U = 1 eV on Ce and 1.7 eV on Mn)", "starting_structure": "a calculated one from the Materials Project"}, "values": {"mean_charges_e": {"Ce": 2.53, "Mn": 1.59, "Ge": 2.48, "O": -1.3}, "mean_basin_volumes_Å3": {"Ce": 14.7, "Mn": 10.6, "Ge": 7.5, "O": 14.4}}, "ground_state": {"method": "r²SCAN+U", "program": "our DFT code", "energy_above_hull_meV_per_atom": 0, "magnetic_order": "antiferromagnetic"}, "run_times": {"this_property": ["Our DFT code, r²SCAN+U single point with Bader charges (76 atoms, 54 k-points, spin-polarised): 2.3 min on 16 vCPUs (AMD EPYC)."]}}